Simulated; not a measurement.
{"formula": "Sc4IrZn2Ga", "space_group": "R-3m", "property": "optical response and colour of a metal", "method": {"name": "r²SCAN", "program": "dft", "known_error": "In our tests on 21 metals, its reflectance near 633 nm missed the measured one by 4 percentage points in the median, but by 19 to 28 in copper, TiN and AuAl₂, and in an earlier test by 38 in VN."}, "notes": ["The spectrum is that of independent particles, without local fields or spin–orbit coupling. The free electrons' damping isn't calculated, but taken as 0.1 eV. The transitions between bands are smeared by 0.1 eV, and their lifetimes, which would smooth peaks and dips, are left out.", "A reflectance is a flat surface's at normal incidence, and the colour is that of its mirror reflection in daylight. They and ε are means over polarisations. The film is free-standing and has that mean ε, and the sunlight is AM1.5G. The sphere is far smaller than the wavelength, and a value for a range is a mean over photon energy. The dip is the lowest clear local minimum from 390 to 750 nm, and its place is only rough.", "The lowest plasmon is taken as the first energy at which ε₁ rises through zero with an ε₂ under 2, or under 5 if that zero is sharp. The strongest peak of energy loss can lie far higher. Over 8 eV ε₁ often grazes zero, so the plasmon can be many eV wide, and another zero could have counted. Its energy hasn't been tested against measurement."], "values": {"unscreened_plasma_energy_of_free_electrons_eV": 3.03, "least_unscreened_plasma_energy_over_polarisations_eV": 2.75, "polarisation_of_plasmon_and_onset": "across c", "lowest_plasmon_eV": 13.75, "interband_onset_eV": null, "reflectance_percent": {"450 nm": 42, "550 nm": 47, "633 nm": 49, "650 nm": 50}, "permittivity_at_633_nm": {"ε1": 1.9, "ε2": 17}, "dip_in_reflectance": {"wavelength_nm": 460, "reflectance_percent": 41}, "interband_ε2": {"0.5 eV": 59, "0.75 eV": 37, "1 eV": 28, "1.25 eV": 22, "1.5 eV": 20, "2 eV": 17, "3 eV": 14, "5 eV": 10}, "colour_CIELAB": {"L*": 74, "a*": 1, "b*": 5, "C*": 5}, "sunlight_absorbed_by_an_opaque_piece_percent": 48, "daylight_through_a_10_nm_film_percent": 29, "width_of_hyperbolic_range_eV": 0.0, "absorption_of_a_small_sphere_in_water_um2_per_um3": {"400 to 700 nm": 15, "700 to 1350 nm": 6.2}, "mean_interband_ε2_from_800_to_2500_nm": 31}, "structure": {"cell": {"a": 4.664, "c": 22.799}, "sites": [["Sc", "6c", 0, 0, 0.1216], ["Sc", "6c", 0, 0, 0.3723], ["Ir", "3a", 0, 0, 0], ["Zn", "6c", 0, 0, 0.2493], ["Ga", "3b", 0, 0, 0.5]], "relaxed_in": "r²SCAN", "starting_structure": "a calculated one from the Alexandria database"}, "ground_state": {"method": "r²SCAN", "program": "dft", "energy_above_hull_meV_per_atom": 0, "magnetic_order": "none"}, "notes_on_the_results": {"notes": ["The free electrons' plasma energy is 3.03 eV (3.2 across c and 2.8 along c). The plasmon is given for light polarised across c, where the crystal conducts best. That polarisation's ε₁ first rises through zero at 1.40 eV, but with an ε₂ of 19 that is too damped to count as a plasmon. The lowest zero that is sharp, or has little loss, is the plasmon at 13.75 eV.", "For light polarised across c, the ε₂ of the transitions between bands is already over 1 at 0.3 eV, the lowest energy that is looked at, so no onset is given. A clear window, in which it stays under 1 just above the plasmon, is looked for only where the plasmon lies under 5 eV.", "At 633 nm, depending on the polarisation, it reflects 48% across c and 53% along c, a contrast of 5 points.", "The absorption of a small sphere of it in water has no strong, clear peak between 0.5 and 5 eV, but rises to 51 μm² per μm³ by 5 eV. The sphere's plasmon needs ε₁ near −3.5 and a small ε₂.", "From 0.79 eV to 1.39 eV, ε₁ is negative for one polarisation and positive for another, and that is the widest of several such stretches. But to count as hyperbolic it has to be larger in size than ε₂ in both, and no such range is 0.05 eV wide. Within that stretch it comes nearest at 0.91 eV, where ε is −7.5 + 30i across c and 6.6 + 26i along c."]}, "run_times": {"this_property": ["r²SCAN single point with independent-particle optics (8 atoms, 500 k-points, 118 bands, k·p interpolation between the k-points): 68 s on 4 vCPUs (AMD EPYC)."]}}